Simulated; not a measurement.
{"defect": "one of the stack's own Si–Si bonds", "passivant": "S", "place": "0.2 Å into the amorphous SiO₂ from interface 2, Si(001) under SiO₂", "stack": "SiO₂ on Si(001)", "series": ["the passivants of one bond (at Si6–Si144, one of the stack's own Si–Si bonds) in a stack of SiO₂ on Si(001), by the passivant"], "model": "The clean cell has 258 atoms and is 12.2 × 12.2 Å in the plane. It repeats 18 Å of Si and 12 Å of amorphous SiO₂, with no vacuum. In the plane the Si has r²SCAN's lattice constant (a = 5.444 Å). The film is one small, fully bonded network of about 2.3 g/cm³, which stands in for the glass. The channel's atoms with one, two and three bonds to O number 2, 6 and 2 at interface 1, and 4, 5 and 2 at interface 2. The cell is one of 48 networks that were annealed by switching bonds under a model of springs, with six H atoms on chosen sorts of site. The learned potential PET-MAD relaxed the lowest, and r²SCAN chose among eight for a low energy, a clean gap, a small field in the channel and a usual density. The cell was aged until 47 anneals and pushes with PET-MAD proposed nothing that r²SCAN put 0.01 eV lower. r²SCAN then relaxed its atoms and its period. A real interface has many local structures, and this is only one.", "method": "Plane-wave PAW DFT in our DFT code, with waves that fade out about a cutoff of 510 eV and end at 561, the one k-point (¼, ¼, ¼) and 0.01 eV of Gaussian smearing. The meta-GGA r²SCAN and the screened hybrid HSE06 each relaxed all the atoms, at a fixed lattice. The learned potential PET-MAD, which knows no charge, relaxed 44 starts of the bare defect and 46 with the passivant, and proposed their forms. Rough neutral single points, and then the relaxed states' orbitals, suggested which charges could be stable with the Fermi level between about -1.6 and 2.7 eV on HSE06's scale below. No charge past ±4 was tried, nor past ±2 in a cell that differs from the clean one only by an O atom or an added H. r²SCAN relaxed the likeliest forms, and any that were built by rule, with the charge +2, +1 or 0 when bare and +2, +1, 0, −1 or −2 with the passivant. In each charge that the bare defect or the passivated one held, it also relaxed any new form among the lowest two that another learned potential found from those forms and 32 or more distortions. For the bare and the passivated defect that search had two rounds, whose starts and forms are counted together, repeats included. The second had more and other distortions, and handed up to twice as many forms to r²SCAN. HSE06 relaxed the lowest of them, and further starts. Each charge's lowest state was then solved again with a free spin and a search for lower electronic states. A charge counts only if it stays at the defect, and its periodic images are removed by this study's own solution of Komsa and Pasquarello's model for layered dielectrics. The single points are only of the charges that HSE06 holds. So small a cell can't show a shallow level. A layer's band edges are calculated apart, in the same functional on a k-mesh, and lined up by the potential at its inner atoms. They are the bulk material's, and lack a thin layer's confinement, though a monolayer's are those of the lone sheet. A crystal's have r²SCAN's shift from spin–orbit coupling, which nothing else has, and a glass's lie in the tails of its bands. No energy has vibrations or temperature.", "known_errors": "Against 10 measured activation energies of H₂'s reaction with dangling bonds and of the H's loss, with zero-point terms, HSE06 was 0.35 eV off on average (16% of their size). That missed our marks, but beat predicting no change between like cases. The others' mean misses were: HISS 0.36 eV (17%), r²SCAN 0.39 eV (18%). At the Si and Ge of a channel, its barriers counted from H₂ in the gas were on average 0.33 eV too low (21%), and its energies to free an H atom 0.48 eV too high (18%). Some of the measured barriers count from H₂ dissolved in the oxide, which could move that first error by 0.1 eV (6%) either way. Those are all in Si, SiGe, SiC or SiO₂, and no other material's, passivant's or step's energy was checked. r²SCAN's anharmonic X–H stretches were on average 2.6% from 12 measured ones, some of them on free surfaces. That failed our check, as it did no better between like cases than predicting no change. Against 10 measured levels of dangling bonds at Si and SiC under SiO₂, HSE06 was 0.58 eV off on average (28% of the gap). That failed our check, as it did no better between like cases than predicting no change. On Si its +1/0 levels were on average 0.31 eV too low (28%), and its 0/−1 levels 0.13 eV too high (12%). On SiC those of a C adatom over a second-layer C, which may not be the measured centre, were 2.01 eV too high (62%). Against 46 measured levels of main-group defects in bulk crystals, placed in the middle of such stacks' channels, HSE06 gave a value for 43, and was 0.13 eV off on average (7% of the gap). That missed our marks, but beat predicting no change between like cases. Against 24 measured levels of transition metals placed likewise, HSE06 was 0.18 eV off on average (13% of the gap). That passed our check. Against 9 measured levels in insulators, which are less surely assigned, HSE06 gave a value for 7, and was 0.54 eV off on average (8% of the insulator's calculated gap), mostly too low. That missed our marks, but beat predicting no change between like cases. Against 36 measured valence offsets at insulators, HSE06 was 0.73 eV off on average (36% of their size), mostly too low. That missed our marks, but beat predicting no change between like cases. HSE06's isotropic hyperfine couplings were a median of 22% from 9 measured ones. That missed our marks, but beat predicting no change between like cases. This stack's HSE06 barrier for holes from Si into amorphous SiO₂, as a mean over its interfaces, is 0.74 eV (17%) under the median of 4 laboratories' measurements. This stack's HSE06 barrier for electrons from the valence edge of Si into amorphous SiO₂, as a mean over its interfaces, is 0.49 eV (12%) under the median of 2 laboratories' measurements. A 4×4 k-mesh moved r²SCAN's formation energies of seven defects by up to 0.03 eV (about 1%) in a stack on Si that is 12 Å wide, and a Si vacancy's by 0.18 eV (about 5%) in one of 11 Å. The search for forms had one round unless the method says two, and it can miss a lower one, above all in a glass. After one round, a harder search put some charge over 0.1 eV lower in r²SCAN in 18 of 70 random defects, by 0.55 eV on average (19% of those formation energies) and up to 1.3. After two, a third round did so in 8 of 50 others, by 0.47 eV on average (23% of those formation energies) and up to 1.0. A state with fewer than two unpaired electrons had our DFT code's light search for lower electronic states, and its standard one lowered none of 180 such states. In 139 defects, VASP's r²SCAN levels on the same structures differed by 0.02 eV on average (0.8% of the first layer's HSE06 gap). In 73 cases drawn at random, a wider search from another seed found a passivated form over 0.1 eV lower in r²SCAN for 21, by up to 3.44 eV (74% of its binding energy). In 69 cases, VASP's r²SCAN binding energy on the same structures differed by 0.03 eV on average (0.5%).", "notes": ["Bare: Other charges were tried only in r²SCAN, which gave none that HSE06 took up. This cell can't show a shallow level.", "Bare: The defect may have further levels in its own layer's wider gap, since a charge whose orbital lies in the bands of Si can't be kept on it here.", "With the passivant: In HSE06 these atoms have left their sites in the clean stack, by up to 2.1 Å: in charge +2 and +1, Si6; in charge 0, O209. The energies and levels of such a charge include that rearrangement.", "With the passivant: The defect may have further levels in its own layer's wider gap, since a charge whose orbital lies in the bands of Si can't be kept on it here.", "With the passivant: At a level outside the gap of Si, one of the two charges would in time give its carrier to those bands. It stays at the defect here, since this thin cell's gap is wider or its own atoms hold it."], "conventions": "Edges, levels and orbitals count from each functional's own valence edge of Si, where that layer comes nearest to the bare defect. A built-in field makes that edge vary with depth, which moves any energy that changes the charge. A binding energy is what it takes to remove the passivant, and a reaction energy is negative where passivation gives energy off. A solid element has its r²SCAN structure, a dense k-mesh, and no spin unless it's Cr, Mn, Fe, Co or Ni. An energy at an edge or at mid-gap has the Fermi level there in Si, and each defect in its lowest held charge. Atoms keep their numbers in the clean stack, added ones follow those, and z runs across the layers. Each near atom is at its periodic image nearest the defect, so a bond may cross the cell's edge. An IAO charge is an atom's charge in our DFT code's intrinsic atomic orbitals.", "band_edges_eV": {"HSE06": {"Si": {"valence": 0.0, "conduction": 1.13}, "amorphous SiO₂": {"valence": -3.86, "conduction": 3.61}}, "HISS": {"Si": {"valence": 0.0, "conduction": 1.41}, "amorphous SiO₂": {"valence": -4.38, "conduction": 4.17}}, "TASK": {"Si": {"valence": 0.0, "conduction": 1.0}, "amorphous SiO₂": {"valence": -3.65, "conduction": 4.84}}, "r²SCAN": {"Si": {"valence": 0.0, "conduction": 0.76}, "amorphous SiO₂": {"valence": -3.27, "conduction": 3.1}}, "G₀W₀ from HSE06, in the bulk crystal, on HSE06's scale, with no like correction to the defect's levels": {"known_error": "G₀W₀'s edges aren't shown to be better than the hybrids'. It has no vertex terms or vibrations, its gap of Si is 1.41 eV, or 26% over the 1.12 measured at room temperature, and a start from r²SCAN made seven crystals' gaps 6 to 15% narrower.", "Si": {"valence": -0.55, "conduction": 0.86}}}, "binding_energy_eV": {"against a free S atom": {"with both in charge 0": {"HSE06": 2.32, "HISS": 2.21, "r²SCAN": 2.56}, "at the valence edge": {"HSE06": 2.32, "HISS": 2.21, "r²SCAN": 2.56}, "at mid-gap": {"HSE06": 2.32, "HISS": 2.21, "r²SCAN": 2.56}, "at the conduction edge": {"HSE06": 2.32, "HISS": 2.21, "r²SCAN": 2.56}}}, "reaction_energy_at_mid-gap_eV": {"exchanging atoms with orthorhombic S₈": {"HSE06": 0.52, "HISS": 0.48, "r²SCAN": 0.38}, "from H₂S, giving off H₂": {"HSE06": 0.95, "HISS": 0.98, "r²SCAN": 0.67}}, "effect on the gap of Si": {"bare, it is neutral across the gap; with the passivant, it is neutral across the gap": ["HSE06", "HISS", "TASK", "r²SCAN"]}, "lowest_held_charges_as_the_Fermi_level_rises_through_that_gap": {"bare": {"HSE06": ["0"], "HISS": ["0"], "TASK": ["0"], "r²SCAN": ["0"]}, "passivated": {"HSE06": ["0"], "HISS": ["0"], "TASK": ["0"], "r²SCAN": ["0"]}}, "charge_transition_levels_eV": {"bare": "No deep level was found.", "passivated": {"+2/+1, which are never the lowest together in HSE06": {"HSE06": 0.14, "HISS": 0.15, "TASK": -0.45, "r²SCAN": -0.18}, "+2/0": {"HSE06": -0.26, "HISS": -0.16, "TASK": -0.79, "r²SCAN": -0.51}, "+1/0, which are never the lowest together in HSE06": {"HSE06": -0.66, "HISS": -0.48, "TASK": -1.14, "r²SCAN": -0.84}}}, "agreement_of_the_functionals": {"spread_of_the_binding_energy_at_mid-gap": "0.35 eV, or 15% of HSE06's binding energy", "all_give_the_reaction_with_the_elements_one_sign": true}, "bare_at_mid-gap_in_HSE06": [{"charge": "0", "net_spin_moment_mu_B": 0, "atoms": [{"atom": "Si6", "bonds_angstrom": {"O185": 1.68, "Si18": 2.343, "Si144": 2.349, "Si16": 2.352}, "bond_angles_degrees": [105.8, 108.5, 108.7, 109.1, 110.8, 113.8], "iao_charge": 0.47, "iao_charge_in_the_clean_stack": 0.47}, {"atom": "Si144", "bonds_angstrom": {"O209": 1.627, "O206": 1.64, "O184": 1.64, "Si6": 2.349}, "bond_angles_degrees": [104.1, 108.6, 109.2, 110.1, 110.3, 114.3], "iao_charge": 1.45, "iao_charge_in_the_clean_stack": 1.45}], "distances_across_the_defect_angstrom": {"Si6–Si144": 2.35}, "largest_move_of_a_host_atom_angstrom": {"within 5 Å": 0.0, "beyond": 0.01}, "included_correction_for_periodic_images_eV": 0.0}], "passivated_in_HSE06": [{"charge": "+2", "net_spin_moment_mu_B": 0, "atoms": [{"atom": "S259", "bonds_angstrom": {"Si144": 2.246, "Si18": 2.318, "Si16": 2.338, "Si6": 2.57}, "bond_angles_degrees": [76.2, 98.3, 113.9, 116.7, 120.0, 126.2], "iao_charge": -0.19}, {"atom": "Si6", "bonds_angstrom": {"O185": 1.613, "S259": 2.57}, "bond_angles_degrees": [92.0], "iao_charge": 0.8, "iao_charge_in_the_clean_stack": 0.47}, {"atom": "Si144", "bonds_angstrom": {"O184": 1.596, "O209": 1.604, "O206": 1.606, "S259": 2.246}, "bond_angles_degrees": [99.3, 104.7, 105.7, 110.9, 116.7, 117.0], "iao_charge": 1.66, "iao_charge_in_the_clean_stack": 1.45}, {"atom": "Si16", "bonds_angstrom": {"Si27": 2.326, "S259": 2.338, "Si7": 2.37, "Si25": 2.4}, "bond_angles_degrees": [101.6, 103.8, 104.8, 110.4, 115.2, 120.0], "iao_charge": 0.15, "iao_charge_in_the_clean_stack": -0.06}, {"atom": "Si18", "bonds_angstrom": {"S259": 2.318, "Si9": 2.323, "Si29": 2.337, "Si26": 2.357}, "bond_angles_degrees": [97.5, 105.7, 107.6, 112.9, 113.0, 119.0], "iao_charge": 0.11, "iao_charge_in_the_clean_stack": -0.12}], "distances_across_the_defect_angstrom": {"Si6–Si144": 3.65}, "new_bonds_angstrom": {"Si6–S259": 2.57, "Si16–S259": 2.34, "Si18–S259": 2.32, "Si144–S259": 2.25}, "broken_bonds_angstrom": {"Si6–Si16": 3.03, "Si6–Si18": 4.36, "Si6–Si144": 3.65}, "largest_move_of_a_host_atom_angstrom": {"within 5 Å": 2.11, "beyond": 0.86}, "localised_orbitals": [{"eV": 0.5, "spin": "both", "filling": 0.0, "share_on_the_near_atoms": 0.68, "largest_shares": {"Si6": 0.35, "Si14": 0.06}}], "included_correction_for_periodic_images_eV": 0.29}, {"charge": "+1", "net_spin_moment_mu_B": 1, "atoms": [{"atom": "S259", "bonds_angstrom": {"Si6": 2.186, "Si144": 2.192, "Si18": 2.258}, "bond_angles_degrees": [95.0, 120.5, 131.7], "iao_charge": -0.28}, {"atom": "Si6", "bonds_angstrom": {"O185": 1.622, "S259": 2.186, "Si16": 2.382}, "bond_angles_degrees": [98.4, 103.1, 126.8], "iao_charge": 0.72, "iao_charge_in_the_clean_stack": 0.47}, {"atom": "Si144", "bonds_angstrom": {"O184": 1.592, "O206": 1.61, "O209": 1.616, "S259": 2.192}, "bond_angles_degrees": [96.2, 105.5, 109.7, 111.0, 113.2, 119.1], "iao_charge": 1.65, "iao_charge_in_the_clean_stack": 1.45}, {"atom": "Si18", "bonds_angstrom": {"S259": 2.258, "Si29": 2.312, "Si9": 2.319, "Si26": 2.365}, "bond_angles_degrees": [90.0, 101.7, 110.9, 112.7, 118.5, 121.4], "iao_charge": 0.12, "iao_charge_in_the_clean_stack": -0.12}], "distances_across_the_defect_angstrom": {"Si6–Si144": 3.23}, "new_bonds_angstrom": {"Si6–S259": 2.19, "Si18–S259": 2.26, "Si144–S259": 2.19}, "broken_bonds_angstrom": {"Si6–Si18": 3.86, "Si6–Si144": 3.23}, "largest_move_of_a_host_atom_angstrom": {"within 5 Å": 1.31, "beyond": 0.36}, "hirshfeld_spins": {"Si6": 0.51, "Si16": 0.13}, "hyperfine_couplings_MHz": [{"atom": "Si6", "isotope": "Si-29", "isotropic": -721.1, "principal_values": [-839.0, -666.4, -657.9]}, {"atom": "Si16", "isotope": "Si-29", "isotropic": -98.3, "principal_values": [-133.2, -81.2, -80.4]}, {"atom": "O185", "isotope": "O-17", "isotropic": -55.5, "principal_values": [-72.0, -48.3, -46.2]}, {"atom": "O209", "isotope": "O-17", "isotropic": -30.4, "principal_values": [-39.3, -26.0, -25.9]}], "localised_orbitals": [{"eV": 0.88, "spin": "down", "filling": 0.0, "share_on_the_near_atoms": 0.7, "largest_shares": {"Si6": 0.31, "Si16": 0.12, "Si18": 0.06}}], "included_correction_for_periodic_images_eV": 0.07}, {"charge": "0", "net_spin_moment_mu_B": 0, "atoms": [{"atom": "S259", "bonds_angstrom": {"Si144": 2.069, "Si6": 2.097}, "bond_angles_degrees": [109.3], "iao_charge": -0.41}, {"atom": "Si6", "bonds_angstrom": {"O185": 1.651, "S259": 2.097, "Si16": 2.335, "Si18": 2.359}, "bond_angles_degrees": [86.7, 103.3, 108.2, 112.5, 119.7, 126.0], "iao_charge": 0.72, "iao_charge_in_the_clean_stack": 0.47}, {"atom": "Si144", "bonds_angstrom": {"O209": 1.603, "O184": 1.614, "O206": 1.629, "S259": 2.069}, "bond_angles_degrees": [94.2, 110.1, 110.7, 112.3, 113.4, 114.6], "iao_charge": 1.6, "iao_charge_in_the_clean_stack": 1.45}], "distances_across_the_defect_angstrom": {"Si6–Si144": 3.4}, "new_bonds_angstrom": {"Si6–S259": 2.1, "Si144–S259": 2.07}, "broken_bonds_angstrom": {"Si6–Si144": 3.4}, "largest_move_of_a_host_atom_angstrom": {"within 5 Å": 1.57, "beyond": 0.47}, "included_correction_for_periodic_images_eV": 0.0, "near_atoms_angstrom": {"S259": [-0.32, 0.7, -0.24], "Si144": [1.34, -0.19, -1.09], "Si6": [-1.02, -0.51, 1.33], "O206": [1.01, -1.72, -1.54], "O184": [2.7, -0.05, -0.22], "O185": [-2.4, -1.17, 0.72], "O209": [1.34, 0.77, -2.38], "Si16": [-1.14, 1.45, 2.6], "Si18": [0.2, -2.21, 2.42], "O250": [-1.49, -1.65, -2.55], "Si161": [-0.05, -2.37, -2.61], "H136": [-1.9, 3.19, -0.06], "O135": [2.21, 2.85, 0.91], "Si7": [-1.09, 3.37, 1.18], "Si170": [0.57, 1.95, -3.17], "Si10": [3.64, 0.44, 1.04], "O191": [-0.06, 3.26, -2.45], "Si5": [-3.9, -1.66, 1.19], "Si25": [-3.0, 0.85, 3.85], "Si26": [-1.59, -2.87, 3.83], "O218": [4.06, 0.9, -2.97]}}], "higher_forms_with_the_passivant": {"charge +2": {"r²SCAN": [{"eV_higher": 0.35, "net_spin_moment_mu_B": 0, "new_bonds_angstrom": {"Si6–S259": 2.14, "Si16–S259": 2.3, "Si144–S259": 2.21}, "broken_bonds_angstrom": {"Si6–Si16": 2.87, "Si6–Si144": 3.6}}, {"eV_higher": 0.44, "net_spin_moment_mu_B": 0, "new_bonds_angstrom": {"Si6–S259": 2.12, "Si18–S259": 2.31, "Si144–S259": 2.23}, "broken_bonds_angstrom": {"Si6–Si18": 3.58, "Si6–Si144": 3.22}}]}, "charge +1": {"HSE06": [{"eV_higher": 0.05, "net_spin_moment_mu_B": 1, "new_bonds_angstrom": {"Si6–S259": 2.24, "Si18–S259": 2.24, "Si144–S259": 2.17}, "broken_bonds_angstrom": {"Si6–Si18": 3.89, "Si6–Si144": 3.31}}], "r²SCAN": [{"eV_higher": 0.06, "net_spin_moment_mu_B": 1, "new_bonds_angstrom": {"Si6–S259": 2.26, "Si18–S259": 2.25, "Si144–S259": 2.17}, "broken_bonds_angstrom": {"Si6–Si18": 3.93, "Si6–Si144": 3.33}}, {"eV_higher": 0.24, "net_spin_moment_mu_B": 1, "new_bonds_angstrom": {"Si6–S259": 2.15, "Si16–S259": 2.3, "Si144–S259": 2.21}, "broken_bonds_angstrom": {"Si6–Si16": 2.93, "Si6–Si144": 3.57}}, {"eV_higher": 0.28, "net_spin_moment_mu_B": 1, "new_bonds_angstrom": {"Si6–S259": 2.16, "Si16–S259": 2.29, "Si144–S259": 2.21}, "broken_bonds_angstrom": {"Si6–Si16": 3.7, "Si6–Si144": 3.22}}]}, "charge 0": {"r²SCAN": [{"eV_higher": 0.28, "net_spin_moment_mu_B": 0, "new_bonds_angstrom": {"Si6–S259": 2.09, "Si144–S259": 2.06}, "broken_bonds_angstrom": {"Si6–Si144": 3.55}}, {"eV_higher": 1.06, "net_spin_moment_mu_B": 0, "new_bonds_angstrom": {"Si6–S259": 2.29, "Si18–S259": 2.24, "Si144–S259": 2.17}, "broken_bonds_angstrom": {"Si6–Si18": 4.1, "Si6–Si144": 3.22}}, {"eV_higher": 1.13, "net_spin_moment_mu_B": 0, "new_bonds_angstrom": {"Si6–S259": 2.32, "Si18–S259": 2.23, "Si144–S259": 2.14}, "broken_bonds_angstrom": {"Si6–Si18": 4.0, "Si6–Si144": 3.35}}, {"eV_higher": 1.18, "net_spin_moment_mu_B": 0, "new_bonds_angstrom": {"Si6–Si25": 2.62, "Si6–S259": 2.18, "Si16–S259": 2.28, "Si144–S259": 2.18}, "broken_bonds_angstrom": {"Si6–Si16": 2.99, "Si6–Si144": 3.63}}, {"eV_higher": 1.39, "net_spin_moment_mu_B": 0, "new_bonds_angstrom": {"Si6–S259": 2.22, "Si16–S259": 2.26, "Si144–S259": 2.18}, "broken_bonds_angstrom": {"Si6–Si16": 3.9, "Si6–Si144": 3.23}}]}}, "charges_tried_and_not_held_with_the_passivant": {"r²SCAN": {"−1": "an electron lay in the stack's own empty states, wholly or in part", "−2": "an electron lay in the stack's own empty states, wholly or in part"}}, "binding_energy_in_a_second_code_eV": {"about": "r²SCAN single points on the same structures, against a free S atom, with both cells in charge 0 and no correction for their images.", "VASP 6.6.1": 2.56, "our DFT code": 2.56}, "run_times": ["r²SCAN relaxation in our DFT code, 6 runs (258 atoms): 66 to 665 s each on 16 vCPUs (AMD EPYC, Intel Xeon).", "search of the defect's forms with the learned potential PET-MAD, 4 runs (258 to 259 atoms): 268 to 393 s each on 16 vCPUs (AMD EPYC, Intel Xeon).", "r²SCAN single point with a search for lower states in our DFT code, 2 runs (258 atoms): 119 to 128 s each on 16 vCPUs (AMD EPYC).", "r²SCAN rough single points on the proposed forms in our DFT code, 6 runs (258 to 259 atoms): 19 to 177 s each on 16 vCPUs (AMD EPYC, AMD EPYC 9755, Intel Xeon, Intel Xeon 6975P-C).", "relaxations with a learned potential, and not DFT, 8 runs (258 to 259 atoms): 5 to 25 s each on one shared H100.", "HSE06 relaxation in our DFT code, 5 runs (258 to 259 atoms): 15 to 53 s each on one H100.", "HSE06 single point with a search for lower states in our DFT code, 2 runs (258 atoms): 30 to 34 s each on one H200.", "HSE06 relaxation in our DFT code (258 atoms): 24 s on one H200.", "HISS single point with a search for lower states in our DFT code, 2 runs (258 atoms): 60 to 64 s each on one H200.", "TASK single point with a search for lower states in our DFT code, 2 runs (258 atoms): 103 to 136 s each on 16 vCPUs (AMD EPYC).", "r²SCAN relaxation in our DFT code, 27 runs (258 to 259 atoms): 11 to 29 s each on one H100.", "r²SCAN single point with a search for lower states in our DFT code, 4 runs (259 atoms): 12 to 15 s each on one H100.", "HSE06 single point with a search for lower states in our DFT code, 3 runs (259 atoms): 35 to 47 s each on one H100.", "HISS single point with a search for lower states in our DFT code, 3 runs (259 atoms): 50 to 62 s each on one H100.", "TASK single point with a search for lower states in our DFT code, 3 runs (259 atoms): 12 to 16 s each on one H100."]}